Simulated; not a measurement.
{"formula": "RbBeMnS3", "space_group": "Cmcm", "property": "magnetocrystalline anisotropy and orbital moments", "method": {"name": "r²SCAN with spin–orbit coupling, in the projected form, by second variation, without the spins' canting", "program": "dft", "known_error": "Our tests hardly cover such a crystal, and so don't give its error. r²SCAN has no unique form for spins that can tilt. On 60 random magnets with small cells, in the DFT code but with older PAW data and coarser k-meshes, the spin–orbit part in its multicollinear form, which we trust less, differed from the projected form's by a median of 21%, and had the other sign for 6."}, "notes": ["The anisotropy is for 0 K, and includes the dipolar energy. We haven't tested the orbital moments against measurements.", "The remaining notes are on the crystal's structure and ground state.", "r²SCAN can choose the wrong magnetic order, or give one to a crystal that really has none."], "caution": "Some of these results are doubtful; see the notes after them.", "values": {"anisotropy_constant_MJ_per_m3": 0.28, "anisotropy_energy_meV_per_magnetic_atom": 0.22, "easy_axis": "c", "hard_axis": "a", "direction_is_clear_of_the_known_error": null, "orbital_moments_μB": {"spins along c": {"Mn": -0.004}, "spins along b": {"Mn": 0.005}}}, "structure": {"cell": {"a": 3.518, "b": 14.516, "c": 10.035}, "sites": [["Rb", "4c", 0, 0.2558, 0.25], ["Be", "4c", 0, 0.5235, 0.25], ["Mn", "4a", 0, 0, 0], ["S", "4c", 0, 0.9428, 0.25], ["S", "8f", 0, 0.3989, 0.5686]], "relaxed_in": "r²SCAN", "starting_structure": "a calculated one from the Open Quantum Materials Database"}, "ground_state": {"method": "r²SCAN", "program": "dft", "energy_above_hull_meV_per_atom": 23, "magnetic_order": "antiferromagnetic"}, "notes_on_the_results": {"notes": ["In the calculated order, spins are opposed in all of the Mn–Mn pairs at 3.52 Å and in all at 5.02 Å. The real crystal's pattern can be another.", "These values may be far off, even in sign, since it is an insulator whose Mn has 4 of one spin's d orbitals, and none of the other's, over 80% full.", "Spin–orbit coupling is added to the collinear state by second variation. In r²SCAN the spin moments within atomic spheres are Mn ±3.63 μB. Without spin–orbit coupling, and on a rough k-mesh, the gap is about 0.6 eV.", "The easiest direction comes out as c. Spins along b cost 0.221 meV per magnetic atom more, and along a, the hardest, 0.333. The barrier between the first two is K = 0.276 MJ/m³. In our tests on insulators semilocal functionals have missed by as much as this K, so which direction is easiest is in some doubt. The order has less symmetry than the crystal, and this is for the domain whose spins are reversed by the shortest step along [1 −1 0] and kept by that along [110].", "In meV per magnetic atom, the energy along b less that along c is made of +0.227 from spin–orbit coupling in second variation and −0.006 from the dipolar fields between the atoms (without a sample's shape). Half the change in each element's spin–orbit energy is Rb +0.002, Be +0.000, Mn +0.295, S −0.069. That splits what two elements cause together equally between them, and would add up to the first part if second order were exact.", "Orbital moments are means over a site's atoms, projected on orthogonalised (Löwdin) atomic orbitals, in second variation, and positive where parallel to the atom's spin.", "The dipolar part is summed over the spin density of the run without spin–orbit coupling. It leaves out each atom's field on itself, taking an atom to be all the points that lie nearest to it.", "In its projected form, r²SCAN sees the spin density only along the direction that is being tested, so a tilt of the spins away from that direction has no exchange field. Symmetry lets the spins cant when they lie along some of these directions. The projected form leaves out the energy of that canting, which can exceed the whole anisotropy, and reverse its sign. Second variation in the multicollinear form, which includes canting but can also give an ion a false anisotropy, above all one of spin ½, would make the whole energy along b less that along c +0.256 meV per magnetic atom, in place of +0.221.", "The finest k-mesh has 360 points, with a smearing of 0.05 eV. The directions are compared by their free energies at that smearing. The PAW data and the cutoff, of 528 eV, are the defaults of the DFT code.", "The remaining notes are on the crystal's structure and ground state.", "Without a U, the gap in r²SCAN of a compound with moments on an open d shell can be several times too narrow."]}, "run_times": {"this_property": ["r²SCAN single point (24 atoms, 45 k-points, spin-polarised): 13 s on 8 vCPUs (Intel Xeon).", "NumPy and SciPy, dipolar sum over the spin density: 10 s on 8 vCPUs (Intel Xeon).", "r²SCAN single point with force-theorem magnetic anisotropy, continued from the converged state, 2 runs (24 atoms, 45 k-points, 360-point k-mesh for the non-self-consistent bands, spin-polarised): 4.7 to 5.3 min each on 8 vCPUs (Intel Xeon).", "Together these used 83 vCPU-minutes."]}}